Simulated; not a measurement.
{"material": "amorphous Si₅₃Al₂₅Zr₂₂ oxynitride with 47% N", "family": "silicate glasses and oxynitrides", "design": {"base": "Si", "second": "Al", "second_percent": 25, "third": "Zr", "third_percent": 22, "fourth": null, "fourth_percent": 0, "nitrogen": 47}, "nominal_atomic_percent": {"Al": 9.93, "N": 28.34, "O": 31.95, "Si": 21.05, "Zr": 8.74}, "method": "One cell of this glass, which learned potentials quenched from the melt and DFT then relaxed. One cell's values scatter about the glass's. Springs kept the hot anions from pairing. So fast a quench leaves more disorder than a real glass has, and the composition may really crystallise or unmix. VASP then calculated the cells in r²SCAN+rVV10 at one k-point, without spin. A cell counts as relaxed if no force is over 0.15 eV/Å. A learned potential proposes how the ions follow a strain or a field, and directions in which it slides are pinned. That can leave one cell's modulus a fifth too high. The moduli are Voigt's averages, an upper bound. Neighbours are counted within 1.32 times the cation's usual distance to its three nearest anions, and their means are over the cations. The mean bond length averages each kind of bond's median. The formation energy is from the elements' crystals and molecules, whose runs had their own cutoff and k-meshes, with no correction. The electrons' responses are plain r²SCAN's. The spectrum is of independent electrons on a finer mesh, with the empty bands raised by HSE06's shift. Tauc's line is fitted where α is 30,000 to 200,000 per cm, and no gap is given where it ends well below the cells' lowest transitions. The index is at 633 nm, from ε∞ in a finite field, with that spectrum's dispersion.", "check_against_measurements": {"summary": "Against measurements on dense films and bulk glasses of oxides and oxynitrides, this method's mean error, and its root-mean-square error in a change, were: density 1% low and 5% (45 cases); Young's modulus 18% low and 21% (29 cases); index 1% high and 3% (34 cases); dielectric constant κ 3% low and 37% (76 cases); Tauc gap 13% low and 23% (31 cases, and 1 with no value). Over amorphous materials of all sorts, they were 1% high and 2% for 50 bond lengths, and 1% high and 13% for 53 coordination numbers. No formation energy or thermal conductivity was compared.", "properties": {"density": {"bar": "met", "least_change_taken_as_resolved": "12%"}, "Young's modulus": {"bar": "missed, with an error in a change of 21% (23% among films), against a bar of 11% and 64% for predicting no change", "least_change_taken_as_resolved": "26%"}, "refractive index": {"bar": "missed, with an error in a change of 4.1% among films, against a bar of 3.5% and 19% for predicting no change", "least_change_taken_as_resolved": "7%"}, "dielectric constant κ": {"bar": "missed, with an error in a change of 37% (45% among films), against a bar of 15% and 90% for predicting no change", "least_change_taken_as_resolved": "45%"}, "Tauc gap": {"bar": "missed, with an error in a change of 23%, against a bar of 9% and 39% for predicting no change", "least_change_taken_as_resolved": "26%"}, "mean bond length": {"bar": "missed, with an error in a change of 2.7% among films, against a bar of 2% and 22% for predicting no change", "least_change_taken_as_resolved": "4%"}, "mean coordination number": {"bar": "missed, with an error in a change of 13% (15% among films), against a bar of 10% and 69% for predicting no change", "least_change_taken_as_resolved": "17%"}}}, "atoms_in_the_cell": {"Al": 9, "N": 29, "O": 32, "Si": 22, "Zr": 9}, "density_g_per_cm3": 3.5, "youngs_modulus_gpa": 130.316, "mean_coordination": 4.325, "mean_bond_length_angstrom": 1.84, "formation_energy_ev_per_atom": -2.177, "static_dielectric_constant": 11.132, "refractive_index": 1.975, "bulk_modulus_gpa": 108.877, "shear_modulus_gpa": 50.102, "electronic_dielectric_constant": 3.767, "hse06_gap_between_levels_at_gamma_ev": 4.104, "failures": [], "structure_from_the_learned_potential": {"cubic_cell_side_angstrom": 10.733, "positions_angstrom": {"Al": [[0.237, 6.257, 4.139], [1.175, 5.447, 7.077], [2.802, 5.957, 4.696], [7.651, 8.213, 3.618], [7.967, 7.486, 9.678], [7.403, 5.589, 2.495], [4.218, 4.498, 1.407], [5.554, 1.228, 10.615], [3.62, 9.17, 8.173]], "N": [[10.498, 5.483, 8.289], [3.264, 9.082, 6.296], [0.971, 0.936, 7.205], [2.217, 0.915, 1.572], [0.359, 7.124, 2.431], [5.089, 3.255, 2.443], [7.256, 5.717, 4.343], [7.16, 9.113, 10.383], [9.271, 1.937, 0.368], [10.024, 4.755, 4.468], [8.159, 4.079, 9.141], [4.291, 0.149, 3.202], [6.895, 9.644, 2.433], [0.972, 9.781, 3.877], [5.019, 7.862, 1.213], [7.998, 3.937, 1.877], [10.406, 9.061, 7.107], [6.617, 6.256, 9.887], [9.356, 0.84, 3.014], [2.593, 8.885, 1.848], [8.264, 7.188, 2.235], [9.586, 7.121, 10.5], [6.728, 0.924, 9.28], [1.651, 4.982, 3.673], [1.331, 3.795, 6.245], [9.742, 2.853, 7.54], [8.201, 8.185, 5.379], [10.224, 9.322, 1.472], [1.315, 6.794, 5.635]], "O": [[6.03, 3.602, 10.683], [7.805, 3.129, 4.857], [3.195, 6.036, 1.947], [3.907, 4.938, 5.437], [5.614, 4.409, 8.115], [0.09, 3.221, 2.218], [9.239, 0.484, 6.357], [1.458, 6.067, 10.369], [4.728, 2.409, 5.651], [5.77, 5.554, 1.627], [8.354, 5.005, 6.576], [6.597, 0.65, 4.515], [2.659, 5.333, 8.12], [5.135, 7.187, 6.277], [3.161, 7.734, 9.082], [10.624, 2.218, 4.962], [2.62, 3.66, 0.959], [4.099, 5.647, 10.444], [7.755, 9.726, 7.691], [9.756, 0.268, 9.0], [1.521, 1.929, 9.819], [6.693, 1.482, 1.281], [10.302, 4.632, 0.342], [5.292, 9.426, 8.419], [3.685, 7.445, 3.973], [4.018, 1.933, 10.533], [2.029, 2.482, 3.966], [4.812, 10.359, 0.676], [8.218, 7.357, 7.874], [2.662, 10.432, 8.866], [5.643, 8.935, 4.511], [3.23, 2.192, 7.915]], "Si": [[4.403, 8.287, 5.375], [0.338, 2.438, 6.63], [6.595, 4.568, 9.409], [3.629, 7.588, 2.219], [8.736, 8.664, 6.929], [0.886, 8.857, 2.414], [6.692, 10.019, 8.88], [8.423, 4.591, 4.925], [2.864, 6.243, 9.446], [6.054, 9.199, 0.966], [9.216, 4.404, 7.888], [2.535, 2.068, 0.346], [9.664, 7.665, 1.406], [10.545, 5.875, 9.919], [5.822, 10.331, 3.618], [6.538, 3.097, 1.525], [5.46, 6.487, 0.302], [3.414, 10.457, 1.795], [0.822, 3.719, 4.56], [9.481, 3.362, 1.215], [10.283, 10.717, 7.522], [2.155, 1.156, 8.477]], "Zr": [[1.231, 5.015, 1.696], [1.291, 8.92, 5.763], [0.684, 1.054, 3.163], [8.703, 0.149, 1.283], [4.049, 3.721, 6.997], [4.087, 2.19, 3.882], [7.015, 6.61, 6.185], [8.457, 1.317, 4.779], [8.581, 1.916, 9.162]]}}, "structure_relaxed_by_dft": {"cubic_cell_side_angstrom": 10.725, "positions_angstrom": {"Al": [[0.237, 6.245, 4.137], [1.187, 5.431, 7.071], [2.813, 5.936, 4.682], [7.663, 8.255, 3.613], [7.963, 7.485, 9.675], [7.388, 5.596, 2.509], [4.204, 4.496, 1.417], [5.551, 1.248, 10.605], [3.616, 9.17, 8.168]], "N": [[10.505, 5.464, 8.283], [3.261, 9.099, 6.289], [0.98, 0.937, 7.203], [2.197, 0.911, 1.556], [0.356, 7.109, 2.432], [5.087, 3.25, 2.445], [7.232, 5.699, 4.357], [7.161, 9.114, 10.374], [9.27, 1.939, 0.366], [10.006, 4.745, 4.436], [8.165, 4.078, 9.141], [4.276, 0.167, 3.195], [6.883, 9.654, 2.427], [0.967, 9.768, 3.875], [5.017, 7.859, 1.214], [7.998, 3.947, 1.888], [10.41, 9.038, 7.119], [6.616, 6.254, 9.894], [9.336, 0.834, 3.003], [2.587, 8.883, 1.842], [8.24, 7.198, 2.236], [9.583, 7.114, 10.493], [6.726, 0.927, 9.271], [1.645, 4.972, 3.673], [1.323, 3.785, 6.231], [9.723, 2.843, 7.52], [8.205, 8.179, 5.373], [10.203, 9.313, 1.48], [1.324, 6.774, 5.627]], "O": [[6.034, 3.594, 10.669], [7.793, 3.115, 4.878], [3.184, 6.031, 1.948], [3.924, 4.886, 5.385], [5.637, 4.43, 8.094], [0.096, 3.212, 2.229], [9.251, 0.457, 6.349], [1.464, 6.061, 10.356], [4.744, 2.376, 5.672], [5.76, 5.542, 1.638], [8.359, 5.008, 6.571], [6.584, 0.654, 4.517], [2.676, 5.321, 8.109], [5.108, 7.167, 6.26], [3.156, 7.731, 9.068], [10.604, 2.204, 4.951], [2.612, 3.66, 0.969], [4.095, 5.638, 10.437], [7.749, 9.722, 7.682], [9.753, 0.268, 9.004], [1.513, 1.95, 9.809], [6.692, 1.487, 1.277], [10.294, 4.635, 0.359], [5.29, 9.407, 8.412], [3.668, 7.443, 3.97], [4.011, 1.936, 10.528], [2.024, 2.475, 3.961], [4.81, 10.361, 0.675], [8.21, 7.354, 7.872], [2.668, 10.436, 8.871], [5.632, 8.931, 4.493], [3.235, 2.212, 7.923]], "Si": [[4.395, 8.291, 5.366], [0.336, 2.432, 6.622], [6.602, 4.576, 9.406], [3.62, 7.587, 2.213], [8.736, 8.657, 6.922], [0.879, 8.846, 2.41], [6.685, 10.015, 8.869], [8.413, 4.578, 4.92], [2.87, 6.235, 9.438], [6.049, 9.2, 0.961], [9.217, 4.4, 7.878], [2.527, 2.076, 0.349], [9.651, 7.656, 1.41], [10.539, 5.869, 9.909], [5.807, 10.338, 3.61], [6.538, 3.105, 1.532], [5.458, 6.483, 0.313], [3.407, 10.458, 1.784], [0.808, 3.712, 4.541], [9.473, 3.359, 1.226], [10.293, 10.696, 7.527], [2.156, 1.167, 8.475]], "Zr": [[1.225, 5.023, 1.698], [1.291, 8.891, 5.758], [0.675, 1.056, 3.161], [8.682, 0.15, 1.273], [4.076, 3.715, 6.989], [4.081, 2.206, 3.9], [6.999, 6.598, 6.179], [8.449, 1.303, 4.786], [8.576, 1.917, 9.154]]}}, "run_times": ["melt and quench on the learned potential PET-MAD-S 1.6 (with VASP's single points, to correct its pressure), 6 runs (98 to 103 atoms): 2,634 to 2,880 s each on 4 vCPUs (Intel Xeon).", "r²SCAN+rVV10 relaxation in VASP, 6 runs (98 to 103 atoms): 170 to 1,460 s each on 16 vCPUs (AMD EPYC, Intel Xeon).", "r²SCAN response to a field in VASP, 4 runs (98 to 101 atoms): 1,218 to 1,681 s each on 16 vCPUs (AMD EPYC, Intel Xeon).", "r²SCAN+rVV10 force constants in VASP, 4 runs (98 to 101 atoms): 388 to 632 s each on 16 vCPUs (AMD EPYC, Intel Xeon).", "r²SCAN+rVV10 elastic constants in VASP, 5 runs (98 to 103 atoms): 496 to 1,108 s each on 16 vCPUs (AMD EPYC, Intel Xeon).", "HSE06 levels in VASP, 4 runs (98 to 101 atoms): 108 to 175 s each on 16 vCPUs (AMD EPYC, Intel Xeon).", "r²SCAN optical spectrum in VASP, 4 runs (98 to 101 atoms): 463 to 663 s each on 16 vCPUs (AMD EPYC, Intel Xeon).", "r²SCAN+rVV10 elastic constants in VASP, with no result: 715 s on 16 vCPUs (Intel Xeon)."]}